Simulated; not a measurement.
{"formula": "Mg2Ni2Ta2O9", "space_group": "P-3c1", "property": "lattice thermal conductivity", "of": {"temperature_K": 600}, "method": {"name": "the phonons' Boltzmann equation with three-phonon, four-phonon and isotope scattering but none by spins, and wave-like tunnelling between branches, on forces from r²SCAN+U", "program": "The DFT code, phono3py 4.13 and FourPhonon 1.3, with our own scripts for the force constants", "known_error": "In our test of r²SCAN near 300 K on 7 crystals with such strongly damped phonons, it was typically a factor of 1.4 from the measured value, and mostly too low. None of those was a metal or a magnet, or held hydrogen."}, "notes": ["The crystal is taken as perfectly ordered, and any mixing of its elements on one kind of site, as in a solid solution, would usually lower the conductivity, and greatly if their masses differ widely.", "The conductivity is a mean over directions, for the perfect lattice as it is at 0 K, whether or not that survives to this temperature.", "The force constants were fitted to the forces in 48 randomly displaced supercells, with Born charges found by perturbation theory with PBEsol+U, on the crystal as relaxed in that, with a U of 6.2 eV on Ni.", "The forces are those of the antiferromagnetic state that was calculated, at 0 K. Heat that the spins carry is left out, and so is their scattering of phonons. That scattering would lower the lattice's part, above all where the spins are disordered. In our test at 300 K, MnF₂, MnO and MnTe, and NiO and Fe₂O₃ with a U, came out at 0.7 to 1.4 times their measured conductivities, but Cr₂O₃ at 3.4 times.", "The strongest bonds set the cubic forces' share, which says little of a loosely held atom.", "The carriers' medians are weighted by the heat that each mode carries, and that of the free path needn't be the product of the other two. These medians follow whichever modes still carry the heat, so more scattering can raise them.", "Branches are counted from the lowest at each wavevector.", "The phonons' mesh has 147 wavevectors, and a listed mode's share of the heat is that of all its equivalent wavevectors together. The modes nearest Γ also stand for the longer waves that the mesh misses, so their shares, and those of the lowest frequencies, depend on the mesh.", "Tunnelling between branches is in the conductivity, and is left out of the shares of the heat and of the medians.", "An element's sites are numbered in the order in which the structure lists them.", "The heat capacity and the diffusivity too are the vibrations' alone.", "Wavevectors q are in the reciprocal axes of the conventional cell.", "The values leave out spin–orbit coupling.", "The remaining notes are on the crystal's structure and ground state.", "In our tests on oxides of divalent Mn or Ni, the gap in r²SCAN with a U was mostly too narrow, by up to 1.8 eV.", "r²SCAN+U can choose the wrong magnetic order, or give one to a crystal that really has none."], "caution": "Some of these results are doubtful; see the notes after them.", "structure": {"cell": {"a": 5.145, "c": 13.957}, "sites": [["Mg", "4d", "1/3", "2/3", 0.1909], ["Ni", "4d", "1/3", "2/3", 0.4878], ["Ta", "4c", 0, 0, 0.1422], ["O", "6f", 0.2884, 0, 0.25], ["O", "12g", 0.0261, 0.3473, 0.5844]], "relaxed_in": "r²SCAN+U (U = 2.4 eV on Ni)", "starting_structure": "a calculated one from the Materials Project"}, "values": {"conductivity_W_per_m_K": 3.9, "conductivity_by_axis_W_per_m_K": {"a": 3.9, "b": 3.9, "c": 4.0}, "isotopically_pure_conductivity_W_per_m_K": 4.0, "conductivity_in_100_nm_grains_W_per_m_K": 2.9, "conductivity_by_axis_within_one_100_nm_grain_W_per_m_K": {"a": 3.1, "b": 3.1, "c": 2.6}, "frequency_below_which_heat_is_carried_in_100_nm_grains_cm-1": {"50%": 69, "90%": 172}, "percent_of_heat_by_the_lowest_three_branches_in_100_nm_grains": 59, "lattice_thermal_diffusivity_mm2_per_s": 1.1, "isochoric_heat_capacity_MJ_per_m3_K": 3.58, "heat_carriers": {"median_free_path_nm": 30, "median_speed_km_per_s": 3.3, "median_lifetime_ps": 8.4, "percent_of_heat_capacity_that_carries_half_the_heat": 0.36}, "frequency_below_which_heat_is_carried_cm-1": {"50%": 67, "90%": 125}, "percent_of_heat_by_frequency_cm-1": {"0 to 50": 33, "50 to 75": 34, "75 to 100": 18, "100 to 125": 6, "125 to 150": 2, "150 to 175": 1, "175 to 200": 1, "200 to 225": 1, "225 to 250": 1, "over 250": 4}, "percent_of_heat_by_branch": {"1": 15, "2": 30, "3": 23, "4": 7, "5": 7, "6": 2, "7 to 90": 15}, "modes_that_carry_the_most_heat": [{"branch": 3, "at": "q = (1/7, 0, 0)", "equivalent_wavevectors": 6, "frequency_cm-1": 69, "speed_km_per_s": 6.0, "lifetime_ps": 8.7, "percent_of_heat": 9.8}, {"branch": 3, "at": "q = (0, 0, 1/3)", "equivalent_wavevectors": 2, "frequency_cm-1": 51, "speed_km_per_s": 6.2, "lifetime_ps": 29, "percent_of_heat": 9.3}, {"branch": 2, "at": "q = (1/7, 0, 1/3)", "equivalent_wavevectors": 6, "frequency_cm-1": 47, "speed_km_per_s": 3.4, "lifetime_ps": 27, "percent_of_heat": 7.9}, {"branch": 2, "at": "q = (1/7, 0, 0)", "equivalent_wavevectors": 6, "frequency_cm-1": 36, "speed_km_per_s": 3.3, "lifetime_ps": 22, "percent_of_heat": 7.4}, {"branch": 2, "at": "q = (0, 1/7, 1/3)", "equivalent_wavevectors": 6, "frequency_cm-1": 46, "speed_km_per_s": 3.4, "lifetime_ps": 18, "percent_of_heat": 5.5}, {"branch": 5, "at": "q = (0, 1/7, 1/3)", "equivalent_wavevectors": 6, "frequency_cm-1": 83, "speed_km_per_s": 5.5, "lifetime_ps": 5.1, "percent_of_heat": 4.0}, {"branch": 1, "at": "q = (1/7, 0, 1/3)", "equivalent_wavevectors": 6, "frequency_cm-1": 46, "speed_km_per_s": 3.3, "lifetime_ps": 13, "percent_of_heat": 3.8}, {"branch": 1, "at": "q = (1/7, 0, 0)", "equivalent_wavevectors": 6, "frequency_cm-1": 35, "speed_km_per_s": 3.2, "lifetime_ps": 9.3, "percent_of_heat": 3.0}], "heat_capacity_weighted_anharmonic_linewidth_percent_of_frequency": 4.4, "cubic_forces_at_classical_thermal_displacements_percent_of_harmonic": 22, "four_phonon_percent_of_heat_carrying_phonons_scattering": 8, "tunnelling_percent_of_conductivity": 17}, "ground_state": {"method": "r²SCAN+U", "program": "dft", "energy_above_hull_meV_per_atom": 20, "magnetic_order": "antiferromagnetic"}, "notes_on_the_results": {"notes": ["The conductivity would be 7% higher without four-phonon scattering, and unchanged in the relaxation-time approximation.", "Our own correction for the longest sound waves, which phono3py's mesh samples poorly, gives 19% of the conductivity.", "The grains' walls are taken to scatter every phonon. The conductivity in grains includes 0.66 W/(m K) of tunnelling, which was calculated again with the walls' scattering added to the modes' widths. The values by axis within one grain include tunnelling.", "Tunnelling isn't calculated again for the mean values without four-phonon scattering and with one isotope of each element, but is held at 0.66 W/(m K).", "By the fitted force constants, the lowest optical mode at Γ is 72 cm⁻¹, moving the atoms mostly perpendicular to c, with 58% of its kinetic energy on Ta, 27% on Ni and 14% on O (13% on O2); and the lowest mode of the waves that double the cell, at A, is 39 cm⁻¹, moving the atoms mostly perpendicular to c, with 55% of its kinetic energy on Ta, 20% on O (14% on O2) and 18% on Ni. Under 40 cm⁻¹ the fit can be off by tens of cm⁻¹, and can hide a weak instability. A mode can be low because its atoms are heavy, so these shares needn't show which atom is held most loosely.", "At 600 K its phonons are strongly damped. Heat then also shifts their frequencies, which is left out, and can change the value by a third or more.", "A separate calculation of its harmonic spectrum, by frozen waves, found no imaginary mode at its own wavevectors.", "The remaining notes are on the crystal's structure and ground state.", "In rougher runs, whose k-points may differ, another magnetic order lies only 1.6 meV per Ni above the one that is given, and has a gap in r²SCAN+U that is about 0.4 eV narrower."]}, "run_times": {"this_property": ["Drawing of randomly displaced supercells: 3 s on 4 vCPUs (Intel Xeon).", "r²SCAN+U single point, 52 runs (spin-polarised): from 15 s (90 atoms, 3 k-points) to 3.0 min (150 atoms, 2×2×2 k-mesh) on 16 vCPUs, summing to 37 min.", "PBEsol+U single point (30 atoms, 36 k-points, spin-polarised): 19 s on 4 vCPUs (AMD EPYC).", "PBEsol+U single point (30 atoms, 144 k-points, spin-polarised): 19 s on 16 vCPUs (AMD EPYC).", "PBEsol+U relaxation (30 atoms, 36 k-points, spin-polarised, 5 steps): 16 s on 16 vCPUs (AMD EPYC).", "PBEsol+U single point with band energies, 2 runs (30 atoms, 144 k-points, spin-polarised): 28 s (bands at 21 k-points) and 41 s (bands at 49 k-points) on 16 vCPUs.", "PBEsol+U DFPT permittivity and Born charges with their ground state (30 atoms, 36 k-points, further k-points of its own for the field's response, spin-polarised): 56 s on 16 vCPUs (AMD EPYC).", "phono3py and FourPhonon, phonon Boltzmann transport with three-phonon scattering and randomly sampled four-phonon processes, after a fit of force constants to given forces (30 atoms, 147 three-phonon q-points): 4.9 min on 16 vCPUs (AMD EPYC).", "Together these used 12 vCPU-hours."]}}